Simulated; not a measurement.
{"formula": "CrN", "space_group": "Fm-3m", "property": "each d shell's own U and V, and the gap and moments with them", "method": {"name": "linear response for U and V in r²SCAN, starting from the crystal as relaxed in r²SCAN", "program": "dft", "settings": {"element": "Cr"}, "run_in": "r²SCAN+U+V", "as_run": ["The DFT code calculated U and V by linear response in r²SCAN, from small finite shifts of the levels, in the ground state's magnetic order and with no atom moved, and repeated that until they were self-consistent."], "by_quantity": ["band gap, spin moment of Cr: r²SCAN with its own U and V"], "in_general": "U, the repulsion within a d shell, and V, that with the ligands' p shells, come from their occupations' response to shifted levels, self-consistently in r²SCAN, on the ground state's structure and magnetic order. A U belongs to its functional and orbitals, here the 2+ ions'. Gaps missed measured ones by 0.4 eV on average in chlorides, bromides and chalcogenides, and 1 in oxides. MnF₂'s is over 3 eV too narrow. The DFT code calculates the states, their responses and each U and V. Our own scripts take means, gaps and orbitals' shares from its outputs, and the middle of any V that it gives only as a range.", "caveats": ["U and V are calculated, but the orbitals on which they act were chosen here partly for giving gaps nearer to some measured ones, perhaps including this crystal's."]}, "notes": ["The DFT code calculated U and V by linear response in r²SCAN, from small finite shifts of the levels, in the ground state's magnetic order and with no atom moved, and repeated that until they were self-consistent."], "structure": {"cell": {"a": 4.142}, "sites": [["Cr", "4a", 0, 0, 0], ["N", "4b", 0.5, 0.5, 0.5]], "relaxed_in": "r²SCAN", "starting_structure": "a measured one from the Crystallography Open Database"}, "values": {"mean_U_by_linear_response_in_r²SCAN_in_eV": 5.97, "mean_V_to_the_ligands_by_linear_response_in_r²SCAN_in_eV": 0.83, "band_gap_by_r²SCAN+U+V_in_eV": 1.73, "band_gap_by_r²SCAN+U_with_its_own_U_and_no_V_in_eV": 1.58, "largest_moment_of_an_atom_by_r²SCAN+U+V_in_μB": 2.56}, "notes_on_the_results": {"notes": ["U: Cr 5.97 eV. V: Cr–N 0.83 eV at 2.07 Å.", "Raising the d levels of one Cr atom drives electrons out of its shell at 0.214 per eV with the potential held, and at 0.0989 once the other electrons have responded. U is roughly the difference of those two rates' reciprocals.", "Occupations of the natural d orbitals, out of 1: Cr, 4.19 electrons, majority 0.99 × 3, 0.33, 0.31 and minority 0.20 × 2, 0.06 × 3.", "Band gap: U and V give 1.73 eV, the same U alone gives 1.58 eV, and plain r²SCAN gives 0.28 eV.", "Moments within atomic spheres, with U and V, with the same U alone and with neither, in turn: Cr 2.56, 2.59 and 2.33 μB.", "Within 0.3 eV of the k-mesh's band edges, the valence band is 93% N p and 5% Cr d, and the conduction band 94% Cr d and 4% N p. Here d is counted on the 2+ ions' orbitals."]}, "run_times": {"this_calculation": ["r²SCAN+U+V self-consistent Hubbard parameters by finite-difference linear response in the cell and a supercell, with ground states and bands (64 atoms, 4 k-points, spin-polarised): 16 min on 16 vCPUs (AMD EPYC)."]}}